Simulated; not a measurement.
{"formula": "K4U3TiO12", "space_group": "I4/mmm", "property": "orbital make-up of the electronic states", "method": {"name": "r²SCAN+U (U = 1 eV on uranium and 1.4 eV on Ti), with Löwdin's projections of the states", "program": "dft", "known_error": "We haven't tested it with a U on an f shell, and without a U another choice of orbitals often changes a share by 10 to 60% of itself, and typically moves a centre by 0.1 eV, or by 0.3 for an early metal's d and 0.7 for a metal's p."}, "notes": ["The DFT code projects the states on free atoms' orbitals, made orthogonal by Löwdin's method, and our own script averages over energy, so counts and shares are approximate.", "A shell's centre is the mean energy of the middle 80% of its filled states, over all its element's atoms, and its marks are the means around their 10% and 90% points. Its count includes its share of the bonds, so a formally empty shell has one too.", "What a shell has below the lowest energy that is counted, as in the 2s bands of N, O and F, is left out, so its count can be short.", "Energies are from the valence-band top, and states are counted down to −12 eV, or −17 for K 3p. A shell may have gaps between its marks, so its centre is a mean and needn't be a level. Weight in a distant band can pull a mark far out, and the centre too.", "The U lowers the filled states of the shell that it acts on and raises the empty ones, so these figures depend on its size.", "In reality the 5f states of U are much changed by spin–orbit coupling and by correlation, which are left out, so their figures are only a rough guide.", "The shares of the highest filled and the lowest empty state are means over any states that are degenerate with them. Those within 0.3 eV can differ, since a flatter band nearby can outweigh that state.", "Most metals' empty p shells aren't projected on, so their neighbours' counts and shares take in part of that weight.", "The d shell of U is wide enough to take in part of the neighbours' states, so its weight in the filled states can be too high.", "The remaining notes are on the crystal's structure and ground state.", "The ground state's moments on uranium are the spins alone, without the orbital moments that spin–orbit coupling brings. The real moments on uranium, and their order, may be quite different, or they may vanish.", "In our tests on UO₂, CeO₂ and CeF₃, the gap in r²SCAN+U was about 1 to 3 eV too narrow (against the measured gaps in Chen and Kaltsoyannis, J. Phys. Chem. C 126, 11426, 2022; Lukens et al., Chemical Science, 2023; and Itoh et al., Journal of Luminescence, 2009).", "With spin–orbit coupling a gap in r²SCAN+U is usually too narrow, so it needn't be nearer the real one than the gap without.", "r²SCAN+U can choose the wrong magnetic order, or give one to a crystal that really has none.", "With a U, an order of the d orbitals can distort a crystal far more than it really does."], "caution": "The crystal's structure or ground state is in some doubt; see the notes after the results.", "values": {"filled_shells": {"K 3p": {"electrons_per_atom": 6.0, "centre_eV": -12.59, "lower_mark_eV": -12.7, "upper_mark_eV": -12.5}, "U 6d": {"electrons_per_atom": 1.6, "centre_eV": -4.05, "lower_mark_eV": -5.1, "upper_mark_eV": -2.5}, "U 5f": {"electrons_per_atom": 2.5, "centre_eV": -2.08, "lower_mark_eV": -3.9, "upper_mark_eV": 0.0}, "Ti 3d": {"electrons_per_atom": 1.9, "centre_eV": -3.19, "lower_mark_eV": -4.3, "upper_mark_eV": -2.0}, "O 2p": {"electrons_per_atom": 4.7, "centre_eV": -2.84, "lower_mark_eV": -4.6, "upper_mark_eV": -1.3}}, "shares_within_0.3_eV_of_the_valence_band_top_percent": {"U 5f": 100}, "shares_within_0.3_eV_of_the_conduction_band_bottom_percent": {"U 5f": 100}, "shares_of_the_highest_filled_state_percent": {"U 5f": 100}, "shares_of_the_lowest_empty_state_percent": {"U 5f": 100}}, "structure": {"cell": {"a": 8.395, "c": 8.409}, "sites": [["K", "8f", 0.25, 0.25, 0.25], ["U", "2a", 0, 0, 0], ["U", "4c", 0, 0.5, 0], ["Ti", "2b", 0, 0, 0.5], ["O", "4d", 0, 0.5, 0.25], ["O", "4e", 0, 0, 0.2483], ["O", "8i", 0.2456, 0, 0], ["O", "8j", 0.2603, 0.5, 0]], "relaxed_in": "r²SCAN+U (U = 1 eV on uranium and 1.4 eV on Ti)", "starting_structure": "a calculated one from the Alexandria database"}, "ground_state": {"method": "r²SCAN+U", "program": "dft", "energy_above_hull_meV_per_atom": 52, "magnetic_order": "antiferromagnetic"}, "notes_on_the_results": {"notes": ["The highest energy at which K 3p holds most of the states is −12.39 eV, and the next band begins 6.40 eV above that.", "The remaining notes are on the crystal's structure and ground state.", "The crystal's relaxation began in space group Im-3m with 20 atoms in the primitive cell, and didn't keep that symmetry.", "The electrons with a U may settle in several states, and this is the lowest that a search found in this cell."]}, "run_times": {"this_property": ["r²SCAN+U single point with density of states (20 atoms, 5×5×5 k-mesh, 10×10×10 k-mesh for the density of states, spin-polarised): 2.2 min on 16 vCPUs (Intel Xeon)."]}}